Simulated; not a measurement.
{"formula": "Y3CAs", "space_group": "Cmcm", "property": "relaxed structure and formation energy", "method": {"name": "r²SCAN", "program": "dft", "known_error": "On compounds other than oxides and halides in our tests, it missed measured formation enthalpies by 0.06 eV per atom and volumes by 1.6% on average. Its competing phases and elements may have used any of our builds. Put on one zero, their energies agreed within 0.13 meV per atom in nine of ten, but about one magnetic run in fifty ended in another state."}, "notes": ["A learned potential took the relaxation's first steps, and DFT finished it. No distortion of lower symmetry was looked for, except any that an order of spins or orbitals brings, so the crystal may be unstable against one.", "The hull is built from a list of measured and predicted phases of these elements, in the same method. Most of those were relaxed by a learned potential and then loosely by DFT, which in a few left the potential's cell as it was.", "In our tests the cohesive energies of 22 transition metals missed by 0.4 eV per atom on average, and a compound carries its elements' errors in proportion.", "The states at the Fermi level are averaged over about 0.1 eV.", "A label such as Y1 counts that element's sites, in the structure's order.", "Our list of phases has no other structure of this formula, so none was compared.", "r²SCAN can give a metal moments that are too large, or that the real one lacks, and can choose the wrong order."], "structure": {"cell": {"a": 3.815, "b": 12.202, "c": 9.397}, "sites": [["Y", "4c", 0, 0.0649, 0.25], ["Y", "8f", 0, 0.3722, 0.0576], ["C", "4a", 0, 0, 0], ["As", "4c", 0, 0.7464, 0.25]], "relaxed_in": "r²SCAN", "before_relaxation": {"source": "a calculated one from the Open Quantum Materials Database", "space_group": "Cmcm", "cell": {"a": 3.818, "b": 12.149, "c": 9.442}, "sites": [["Y", "4c", 0, 0.0643, 0.25], ["Y", "8f", 0, 0.3716, 0.056], ["C", "4a", 0, 0, 0], ["As", "4c", 0, 0.7477, 0.25]]}}, "values": {"formation_energy_eV_per_atom": -0.948, "energy_above_hull_meV_per_atom": 30, "cohesive_energy_eV_per_atom": 5.52, "band_gap_eV": 0.0, "states_at_fermi_level_per_eV_per_atom": 0.44, "unenhanced_sommerfeld_coefficient_mJ_per_K2_per_mol_of_atoms": 1.04, "density_g_per_cm3": 5.37, "volume_Å3_per_atom": 21.87, "magnetic_order": "antiferromagnetic", "kind_of_order_is_decided_in_this_method": true, "net_moment_μB_per_formula_unit": 0.0, "dimensions_of_bonding": 3, "is_polar": false, "nearest_neighbours_Å": {"Y–C": 2.48, "Y–As": 2.92}, "neighbours": {"Y1": "2 C at 2.48 Å (143° apart), 2 As at 2.92 Å and 8 Y (4 at 3.53 and 4 at 3.55 Å) [1 more As at 3.89 Å]", "Y2": "2 C at 2.52 Å (98° apart), 3 As (2 at 3.04 and 1 at 3.23 Å) and 8 Y at 3.30 to 3.70 Å", "C": "6 Y (2 at 2.48 and 4 at 2.52 Å)", "As": "8 Y (2 at 2.92, 4 at 3.04 and 2 at 3.23 Å)"}, "lowest_mixture_of_other_formulas": [{"formula": "Y2C", "space_group": "R-3m", "share_of_atoms": 0.6, "formation_energy_eV_per_atom": -0.418, "structure_is_from": "the Materials Project"}, {"formula": "YAs", "space_group": "Fm-3m", "share_of_atoms": 0.4, "formation_energy_eV_per_atom": -1.816, "structure_is_from": "the Materials Project"}], "energy_above_that_mixture_meV_per_atom": 30}, "notes_on_the_results": {"notes": ["Through its 2 C and 2 As, Y1 shares edges with 6 Y, and corners with 12 Y (Y–C/As–Y 81 to 180°). Through its 2 C and 3 As, Y2 shares edges with 9 Y, and corners with 13 Y (Y–C/As–Y 90 to 180°).", "The formation energy is relative to hcp Y (ferromagnetic in r²SCAN, unlike the real metal; the moments lower that metal by about 40 meV per Y atom), graphite and black As (not its usual form)."]}, "run_times": {"relaxation_and_ground_state": ["The learned potential PET-MAD, first guess at the structure, which DFT may not use (10 atoms): 16 s on 4 vCPUs (AMD EPYC).", "r²SCAN single point, 2 runs (10 atoms): 13 s (240 k-points, light settings) and 18 s (40 k-points, spin-polarised) on 4 vCPUs (AMD EPYC).", "r²SCAN single point, 16 runs (spin-polarised): from 10 s (10 atoms, 240 k-points, light settings) to 56 s (20 atoms, 150 k-points, light settings) on 16 vCPUs, summing to 6.8 min.", "r²SCAN relaxation, 2 runs (spin-polarised): 19 s (20 atoms, 84 k-points, 5 steps) and 21 s (10 atoms, 160 k-points, 6 steps) on 16 vCPUs (AMD EPYC).", "r²SCAN single point with band energies (20 atoms, 216 k-points, bands at 117 k-points, spin-polarised): 50 s on 16 vCPUs (AMD EPYC).", "Together these used 2.3 vCPU-hours."]}}